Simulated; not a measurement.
{"formula": "NaI", "space_group": "Fm-3m", "property": "sound speeds, the Debye temperature, and rough estimates of the thermal conductivity", "method": {"name": "Christoffel's equation for sound, starting from the crystal as relaxed in LDA", "program": "dft", "run_in": "LDA", "by_quantity": ["Debye temperature, longitudinal speed of sound, transverse speed of sound: LDA, from the elastic constants"], "in_general": "The elastic constants, from strained cells in the ground state's own method, give the speeds and the Debye temperature. Cahill's model gives the conductivity of a glass, and Slack's formula a rough one for the crystal, with no scattering calculated and the anharmonicity guessed from Poisson's ratio. In our test on 51 measured crystals, with r²SCAN's elastic constants, Slack's was typically off by a factor of 2.6, either way. The ground state's own program gives the stresses. Our own scripts fit the elastic constants to them, and apply the published formulas."}, "structure": {"cell": {"a": 6.26}, "sites": [["Na", "4a", 0, 0, 0], ["I", "4b", 0.5, 0.5, 0.5]], "relaxed_in": "LDA", "starting_structure": "a measured one from the Crystallography Open Database"}, "values": {"longitudinal_sound_speed_of_a_polycrystal_in_km/s": 2.94, "shear_sound_speed_of_a_polycrystal_in_km/s": 1.63, "Debye_mean_of_the_sound_speeds_in_km/s": 1.78, "highest_sound_speed_in_any_direction_in_km/s": 3.31, "lowest_sound_speed_in_any_direction_in_km/s": 1.37, "acoustic_impedance_of_a_polycrystal_in_MRayl": 11.9, "Debye_temperature_from_the_elastic_constants_in_K": 170, "least_lattice_thermal_conductivity_at_300_K_by_Cahill's_model_in_W/(m_K)": 0.34, "lattice_thermal_conductivity_at_300_K_by_Slack's_formula_in_W/(m_K)": 2.8}, "notes_on_the_results": {"notes": ["Sound, from the elastic constants by the DFT code's LDA: in a polycrystal 2.94 km/s lengthwise and 1.63 in shear, from a bulk modulus of 20.8 GPa, a shear modulus of 10.8 GPa and a density of 4.06 g/cm³. Its acoustic impedance is 11.9 MRayl.", "The three waves' speeds in km/s are 3.31, 1.37 and 1.37 along a. Over all directions they range from 1.37 to 3.31.", "Debye temperature: 170 K, from a mean speed of 1.78 km/s, which is over the single crystal's directions and weights the slowest waves most.", "Cahill's model gives 0.34 W/(m K) at 300 K for the conductivity that its lattice would have as a glass, which is roughly the least that it could have.", "Slack's formula gives 2.8 W/(m K) at 300 K, for 2 atoms in the primitive cell and a Grüneisen parameter of 1.65, which is only guessed from Poisson's ratio, 0.28. No scattering of phonons was calculated."]}, "run_times": {"this_calculation": ["LDA relaxation in a fixed cell for the elastic constants, 2 runs (2 atoms, 7×7×7 k-mesh, 1 step): 4 s each on 4 vCPUs (Intel Xeon)."]}}